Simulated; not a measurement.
{"material": "Cu₂Sb on GaN(0001)", "family": "contacts to nitride semiconductors", "design": {"semiconductor": "GaN", "face": "(0001)", "contact": "Cu2Sb"}, "name": "Cu₂Sb on GaN(0001)", "semiconductor": "GaN", "semiconductor_face": "(0001)", "contact": "Cu2Sb", "contact_structure": "relaxed from COD 9008317", "contact_space_group": "P4/nmm", "spin": "none, so any magnetic order is left out", "terminating_element": null, "segregated_element": null, "method": "Periodic cells of alternating semiconductor and contact, each with two interfaces and its own orientation of the contact, which takes the strain. The learned potential PET-MAD chose each cell's endings and arrangement. Our DFT code then relaxed all but the semiconductor's middle in r²SCAN (PAW, 480 eV). A barrier joins r²SCAN's Fermi level to the bulk's HSE06 band edges through the electrostatic potential in that middle, with spin–orbit coupling in the valence edge. It is the named face's, and the interface energy is the mean of that face's and the opposite one's. The interface energy is against the bulk semiconductor and the strained contact, whose strain energy is the learned potential's, at the chemical potentials given, which are in the middle of any range that is left free, and against the pure element for any added atoms. That with no reservoir has each cell at the potentials that favour it least, of those that the two crystals allow. A relaxation has settled once its forces are under 0.12 eV/Å and the next step promises under 0.03 eV, or once they are under 0.35 eV/Å and two steps have gained under 0.03 eV.", "check_against_measurements": {"summary": "This method failed its comparison with measurements on such contacts. Against published electron barriers of 13 contacts on GaN and AlN, it was 1.16 eV off (root mean square), though studies of n-type and p-type layers differ by more than that among themselves. Within one study, the difference between two contacts was 1.00 eV off, which is worse than the 0.42 eV of predicting none. AlGaN₂, BN, most compounds and interface energies are unchecked. That comparison came before the search was made to favour stoichiometric faces, and a rerun of most of its cases was still worse than predicting none. The calculated gaps of GaN and AlN are 3.15 and 5.61 eV, against a measured 3.43 (Liu et al., MRS Proceedings) and 6.02 (Physical Review B 82, 075208, 2010). So these values are this method's, and aren't known to be a real contact's.", "properties": {}}, "notes": ["on this polar face the barrier is rough, as the potential's slope in the semiconductor's middle is followed in a straight line to the face", "every interface is clean and at 0 K; the search lets the outer 3 to 4 Å of each crystal mix, which for a reactive metal can take up most or all of the contact, as that may be only 11 Å thick", "the search is short and can miss the lowest arrangement, and the barriers have no image lowering or band bending", "the k-mesh is shifted to leave out the zone's centre, so states at a band's very edge aren't sampled; a negative barrier means that the Fermi level lies in the band, and its size is rough", "VASP supplied the band edges' small steps from the k-mesh to the true extrema, and the spin–orbit shift", "in choosing the cells, any more or less N than a stoichiometric face has was priced at whichever end of the semiconductor's range of chemical potentials favours it least", "the search could add or remove outer atoms, so the element that meets the contact needn't be the one that usually ends this face"], "electron_barrier_eV": 0.9, "hole_barrier_eV": 2.25, "hse06_band_gap_eV": 3.15, "interface_energy_J_per_m2": 1.37, "interface_energy_with_no_reservoir_J_per_m2": 1.37, "values_are": "means over the cells", "cells_without_a_result": 0, "barrier_standard_error_eV": 0.16, "barrier_standard_error_is": "from the 0.27 eV by which such a contact's cells usually scatter", "chemical_potentials_against_the_elements_eV": {"Ga": -0.65, "N": -0.65, "Cu": 0.03, "Sb": 0.03}, "cells": [{"contact_face": "(110)", "contact_strains_percent": [5.5, -2.5], "area_angstrom2": 35.2, "formula": "Cu16Ga36N36Sb12", "electron_barrier_eV": 1.14, "hole_barrier_eV": 2.01, "interface_energy_J_per_m2": 1.41, "rough_electron_barrier_at_the_opposite_face_eV": 0.63, "k_mesh": [6, 4, 1], "largest_force_eV_per_angstrom": 0.103, "relaxation_settled": true, "thickest_mixed_layer_angstrom": 0.0, "contact_atoms": 28, "contact_atoms_over_3.6_angstrom_from_the_semiconductors": 20, "structure_from_the_learned_potential": {"lattice_angstrom": [[0.0, 5.523, 0.0], [-6.377, 0.0, 0.0], [-1.393, 1.818, 38.141]], "species": ["Cu", "Cu", "Cu", "Cu", "Sb", "Sb", "Sb", "Sb", "Sb", "Cu", "N", "N", "N", "N", "Ga", "Ga", "Ga", "Ga", "N", "N", "N", "N", "Ga", "Ga", "Ga", "Ga", "N", "N", "N", "N", "Ga", "Ga", "Ga", "Ga", "N", "N", "N", "N", "Ga", "Ga", "Ga", "Ga", "N", "N", "N", "N", "Ga", "Ga", "Ga", "Ga", "N", "N", "N", "N", "Ga", "Ga", "Ga", "Ga", "N", "N", "N", "N", "Ga", "Ga", "Ga", "Ga", "N", "N", "N", "N", "Ga", "Ga", "Ga", "Ga", "N", "N", "N", "N", "Ga", "Ga", "Ga", "Ga", "Sb", "Sb", "Cu", "Sb", "Cu", "Cu", "Sb", "Sb", "Cu", "Cu", "Cu", "Cu", "Sb", "Sb", "Cu", "Cu", "Cu", "Cu"], "cartesian_positions_angstrom": [[-0.047, 4.024, -16.864], [-0.046, 1.462, -16.86], [-2.125, 2.742, -15.994], [-4.775, 5.503, -15.717], [-1.99, 5.503, -15.825], [-4.724, 2.743, -15.243], [-1.558, 2.763, -12.889], [-6.232, 0.002, -12.835], [-3.178, 0.001, -12.8], [-5.002, 2.771, -12.678], [-4.791, 2.763, -10.724], [-1.594, 2.76, -10.707], [-6.36, 0.0, -10.677], [-3.183, 0.001, -10.643], [-6.355, 1.856, -10.053], [-3.215, 1.864, -10.065], [-1.583, 4.601, -10.041], [-4.775, 4.565, -10.038], [-0.002, 1.841, -8.106], [-1.587, 4.6, -8.104], [-3.187, 1.846, -8.113], [-4.78, 4.602, -8.096], [-3.185, 0.006, -7.46], [-6.372, 0.003, -7.453], [-1.594, 2.759, -7.455], [-4.782, 2.761, -7.453], [-3.186, 0.001, -5.515], [-4.782, 2.76, -5.511], [0.001, 0.001, -5.512], [-1.594, 2.761, -5.513], [-4.78, 4.603, -4.866], [0.001, 1.842, -4.864], [-1.593, 4.603, -4.865], [-3.187, 1.841, -4.864], [-4.783, 4.602, -2.917], [0.0, 1.841, -2.917], [-1.594, 4.602, -2.917], [-3.188, 1.841, -2.917], [-3.188, 0.0, -2.277], [-4.783, 2.761, -2.277], [0.0, 0.0, -2.277], [-1.594, 2.761, -2.277], [-3.188, 0.0, -0.32], [-4.783, 2.761, -0.32], [0.0, 0.0, -0.32], [-1.594, 2.761, -0.32], [-4.783, 4.602, 0.32], [0.0, 1.841, 0.32], [-1.594, 4.602, 0.32], [-3.188, 1.841, 0.32], [-4.783, 4.602, 2.277], [0.0, 1.841, 2.277], [-1.594, 4.602, 2.277], [-3.188, 1.841, 2.277], [-3.188, 0.0, 2.917], [-4.783, 2.761, 2.917], [0.0, 0.0, 2.917], [-1.594, 2.761, 2.917], [-3.187, -0.002, 4.877], [-4.786, 2.761, 4.876], [0.0, -0.002, 4.881], [-1.595, 2.761, 4.874], [-4.78, 4.601, 5.507], [-0.003, 1.842, 5.504], [-1.594, 4.599, 5.508], [-3.189, 1.842, 5.498], [-3.192, 1.843, 7.455], [-0.01, 1.845, 7.469], [-1.592, 4.594, 7.476], [-4.776, 4.599, 7.475], [-6.375, 0.003, 8.069], [-3.18, 0.015, 8.085], [-4.782, 2.75, 8.089], [-1.612, 2.752, 8.11], [-6.362, 0.008, 10.044], [-3.171, 0.02, 10.042], [-4.794, 2.748, 10.056], [-1.628, 2.739, 10.085], [-4.764, 4.601, 10.588], [-1.585, 4.599, 10.657], [-0.01, 1.844, 10.686], [-3.221, 1.829, 10.883], [-4.257, 4.553, 13.226], [-1.461, 4.589, 13.296], [-3.831, 1.791, 13.337], [-0.38, 1.824, 13.467], [-4.994, 0.452, 15.246], [-4.991, 3.144, 15.246], [-3.062, 1.795, 16.413], [-0.498, 4.563, 16.551], [-0.408, 1.802, 16.377], [-3.205, 4.556, 16.616], [-4.914, 0.466, 17.886], [-4.917, 3.13, 17.885], [-0.526, 1.798, 19.172], [-3.118, 4.556, 19.397], [-0.328, 4.559, 19.226], [-3.232, 1.795, 19.462], [-5.092, 3.173, 20.636], [-5.092, 0.42, 20.638]]}, "structure_relaxed_in_r2scan": {"lattice_angstrom": [[0.0, 5.523, 0.0], [-6.377, 0.0, 0.0], [-1.494, 1.813, 38.073]], "species": ["Cu", "Cu", "Cu", "Cu", "Sb", "Sb", "Sb", "Sb", "Sb", "Cu", "N", "N", "N", "N", "Ga", "Ga", "Ga", "Ga", "N", "N", "N", "N", "Ga", "Ga", "Ga", "Ga", "N", "N", "N", "N", "Ga", "Ga", "Ga", "Ga", "N", "N", "N", "N", "Ga", "Ga", "Ga", "Ga", "N", "N", "N", "N", "Ga", "Ga", "Ga", "Ga", "N", "N", "N", "N", "Ga", "Ga", "Ga", "Ga", "N", "N", "N", "N", "Ga", "Ga", "Ga", "Ga", "N", "N", "N", "N", "Ga", "Ga", "Ga", "Ga", "N", "N", "N", "N", "Ga", "Ga", "Ga", "Ga", "Sb", "Sb", "Cu", "Sb", "Cu", "Cu", "Sb", "Sb", "Cu", "Cu", "Cu", "Cu", "Sb", "Sb", "Cu", "Cu", "Cu", "Cu"], "cartesian_positions_angstrom": [[0.04, 4.034, -16.911], [0.034, 1.464, -16.913], [-1.981, 2.751, -15.841], [-4.674, 5.514, -15.82], [-1.867, 5.511, -15.798], [-4.689, 2.749, -15.255], [-1.582, 2.759, -12.921], [-6.447, -0.002, -12.809], [-3.039, -0.004, -12.81], [-5.111, 2.782, -12.685], [-4.813, 2.76, -10.732], [-1.61, 2.762, -10.711], [-6.393, -0.0, -10.672], [-3.188, -0.002, -10.655], [-6.375, 1.862, -10.054], [-3.233, 1.866, -10.08], [-1.604, 4.589, -10.019], [-4.789, 4.567, -10.064], [-0.012, 1.84, -8.103], [-1.599, 4.596, -8.086], [-3.2, 1.846, -8.116], [-4.792, 4.6, -8.108], [-3.2, 0.004, -7.465], [-6.38, -0.0, -7.455], [-1.606, 2.752, -7.452], [-4.791, 2.761, -7.458], [-3.193, 0.002, -5.515], [-4.787, 2.762, -5.51], [-0.003, 0.001, -5.51], [-1.599, 2.76, -5.507], [-4.785, 4.604, -4.865], [-0.003, 1.842, -4.864], [-1.598, 4.604, -4.867], [-3.193, 1.841, -4.864], [-4.783, 4.602, -2.917], [0.0, 1.841, -2.917], [-1.594, 4.602, -2.917], [-3.188, 1.841, -2.917], [-3.188, 0.0, -2.277], [-4.783, 2.761, -2.277], [0.0, 0.0, -2.277], [-1.594, 2.761, -2.277], [-3.188, 0.0, -0.32], [-4.783, 2.761, -0.32], [0.0, 0.0, -0.32], [-1.594, 2.761, -0.32], [-4.783, 4.602, 0.32], [0.0, 1.841, 0.32], [-1.594, 4.602, 0.32], [-3.188, 1.841, 0.32], [-4.783, 4.602, 2.277], [0.0, 1.841, 2.277], [-1.594, 4.602, 2.277], [-3.188, 1.841, 2.277], [-3.188, 0.0, 2.917], [-4.783, 2.761, 2.917], [0.0, 0.0, 2.917], [-1.594, 2.761, 2.917], [-3.191, -0.003, 4.871], [-4.786, 2.76, 4.868], [0.0, -0.002, 4.873], [-1.597, 2.759, 4.868], [-4.783, 4.597, 5.518], [-0.002, 1.842, 5.51], [-1.596, 4.599, 5.51], [-3.193, 1.841, 5.505], [-3.197, 1.839, 7.453], [-0.008, 1.84, 7.463], [-1.598, 4.594, 7.463], [-4.782, 4.588, 7.478], [-6.382, -0.001, 8.087], [-3.185, 0.008, 8.098], [-4.786, 2.737, 8.123], [-1.61, 2.75, 8.111], [-6.381, 0.006, 10.04], [-3.184, 0.018, 10.044], [-4.794, 2.728, 10.096], [-1.624, 2.749, 10.059], [-4.784, 4.601, 10.61], [-1.597, 4.596, 10.677], [-0.035, 1.837, 10.744], [-3.187, 1.831, 10.866], [-4.379, 4.593, 13.206], [-1.523, 4.586, 13.322], [-3.344, 1.807, 13.437], [-0.656, 1.819, 13.417], [-5.068, 0.518, 15.174], [-5.064, 3.11, 15.16], [-3.041, 1.815, 16.266], [-0.464, 4.571, 16.58], [-0.376, 1.814, 16.458], [-3.193, 4.569, 16.608], [-4.849, 0.492, 17.832], [-4.853, 3.126, 17.832], [-0.491, 1.802, 19.127], [-3.085, 4.568, 19.333], [-0.272, 4.565, 19.19], [-3.269, 1.808, 19.467], [-5.057, 3.234, 20.629], [-5.057, 0.374, 20.63]]}}, {"contact_face": "(101)", "contact_strains_percent": [5.3, 0.7], "area_angstrom2": 61.6, "formula": "Cu29Ga63N63Sb16", "electron_barrier_eV": 0.8, "hole_barrier_eV": 2.35, "interface_energy_J_per_m2": 1.39, "rough_electron_barrier_at_the_opposite_face_eV": 1.73, "k_mesh": [4, 4, 1], "largest_force_eV_per_angstrom": 0.057, "relaxation_settled": true, "thickest_mixed_layer_angstrom": 0.0, "contact_atoms": 45, "contact_atoms_over_3.6_angstrom_from_the_semiconductors": 30, "structure_from_the_learned_potential": {"lattice_angstrom": [[-1.594, 8.284, 0.0], [-6.377, -5.523, 0.0], [-1.597, 1.049, 36.522]], "species": ["Cu", "Cu", "Cu", "Cu", "Sb", "Sb", "Sb", "Sb", "Cu", "Cu", "Cu", "Cu", "N", "N", "N", "N", "N", "N", "N", "Ga", "Ga", "Ga", "Ga", "Ga", "Ga", "Ga", "N", "N", "N", "N", "N", "N", "N", "Ga", "Ga", "Ga", "Ga", "Ga", "Ga", "Ga", "N", "N", "N", "N", "N", "N", "N", "Ga", "Ga", "Ga", "Ga", "Ga", "Ga", "Ga", "N", "N", "N", "N", "N", "N", "N", "Ga", "Ga", "Ga", "Ga", "Ga", "Ga", "Ga", "N", "N", "N", "N", "N", "N", "N", "Ga", "Ga", "Ga", "Ga", "Ga", "Ga", "Ga", "N", "N", "N", "N", "N", "N", "N", "Ga", "Ga", "Ga", "Ga", "Ga", "Ga", "Ga", "N", "N", "N", "N", "N", "N", "N", "Ga", "Ga", "Ga", "Ga", "Ga", "Ga", "Ga", "N", "N", "N", "N", "N", "N", "N", "Ga", "Ga", "Ga", "Ga", "Ga", "Ga", "Ga", "N", "N", "N", "N", "N", "N", "N", "Ga", "Ga", "Ga", "Ga", "Ga", "Ga", "Ga", "Cu", "Sb", "Sb", "Sb", "Cu", "Sb", "Cu", "Cu", "Cu", "Cu", "Cu", "Cu", "Cu", "Sb", "Sb", "Sb", "Sb", "Cu", "Cu", "Cu", "Cu", "Cu", "Cu", "Cu", "Cu", "Sb", "Sb", "Sb", "Sb", "Cu", "Cu", "Cu", "Cu"], "cartesian_positions_angstrom": [[-3.575, 5.226, -15.032], [-4.342, 1.329, -14.629], [-6.415, -3.282, -14.286], [-1.265, 4.523, -14.229], [-1.645, -0.791, -13.83], [-4.359, -3.083, -12.76], [-2.154, 2.655, -12.804], [-6.26, 0.517, -12.814], [-7.498, 2.914, -12.64], [-4.831, 2.766, -12.6], [-3.275, 5.124, -12.627], [-3.562, 0.365, -12.579], [-4.76, -2.784, -10.678], [-7.948, 2.764, -10.709], [-1.626, 2.747, -10.717], [-6.358, 0.025, -10.71], [-3.189, 5.505, -10.696], [-3.198, 0.01, -10.682], [-4.778, 2.766, -10.596], [-1.585, -0.919, -10.149], [-6.39, -3.709, -10.092], [-1.603, 4.618, -10.095], [-4.755, -0.919, -10.075], [-4.73, 4.584, -9.982], [-6.38, 1.889, -9.999], [-3.223, 1.813, -9.99], [-6.38, -3.673, -8.126], [-1.582, 4.6, -8.129], [-1.589, -0.92, -8.14], [-4.788, -0.925, -8.116], [-4.78, 4.608, -8.05], [-6.379, 1.838, -8.061], [-3.182, 1.84, -8.054], [-3.172, 5.538, -7.471], [-3.177, -0.017, -7.471], [-0.016, 0.004, -7.472], [-1.586, 2.768, -7.46], [-6.374, -0.006, -7.459], [-4.791, -2.759, -7.46], [-4.782, 2.761, -7.433], [-4.786, -2.762, -5.509], [-6.375, -0.002, -5.508], [-3.188, -0.006, -5.513], [-4.782, 2.761, -5.488], [-0.004, 0.004, -5.514], [-1.591, 2.764, -5.509], [-3.179, 5.525, -5.513], [-6.377, -3.682, -4.868], [-1.592, 4.602, -4.868], [-4.781, -0.921, -4.87], [-6.381, 1.842, -4.871], [-1.593, -0.92, -4.871], [-3.185, 1.837, -4.872], [-4.778, 4.607, -4.872], [-6.377, -3.682, -2.917], [-1.594, 4.602, -2.917], [-4.783, -0.92, -2.917], [-6.377, 1.841, -2.917], [-1.594, -0.92, -2.917], [-3.188, 1.841, -2.917], [-4.783, 4.602, -2.917], [-4.783, -2.761, -2.277], [-6.377, 0.0, -2.277], [-3.188, 0.0, -2.277], [-4.783, 2.761, -2.277], [0.0, 0.0, -2.277], [-1.594, 2.761, -2.277], [-3.188, 5.522, -2.277], [-4.783, -2.761, -0.32], [-6.377, 0.0, -0.32], [-3.188, 0.0, -0.32], [-4.783, 2.761, -0.32], [0.0, 0.0, -0.32], [-1.594, 2.761, -0.32], [-3.188, 5.522, -0.32], [-6.377, -3.682, 0.32], [-1.594, 4.602, 0.32], [-4.783, -0.92, 0.32], [-6.377, 1.841, 0.32], [-1.594, -0.92, 0.32], [-3.188, 1.841, 0.32], [-4.783, 4.602, 0.32], [-6.377, -3.682, 2.277], [-1.594, 4.602, 2.277], [-4.783, -0.92, 2.277], [-6.377, 1.841, 2.277], [-1.594, -0.92, 2.277], [-3.188, 1.841, 2.277], [-4.783, 4.602, 2.277], [-4.783, -2.761, 2.917], [-6.377, 0.0, 2.917], [-3.188, 0.0, 2.917], [-4.783, 2.761, 2.917], [0.0, 0.0, 2.917], [-1.594, 2.761, 2.917], [-3.188, 5.522, 2.917], [-4.78, -2.76, 4.879], [-6.376, 0.002, 4.876], [-3.185, -0.006, 4.881], [-4.787, 2.761, 4.878], [-0.002, -0.006, 4.878], [-1.596, 2.761, 4.881], [-3.191, 5.524, 4.879], [-6.373, -3.688, 5.49], [-1.595, 4.61, 5.492], [-4.784, -0.917, 5.502], [-6.38, 1.841, 5.506], [-1.592, -0.923, 5.515], [-3.196, 1.836, 5.493], [-4.781, 4.601, 5.503], [-6.367, -3.693, 7.452], [-3.198, 1.832, 7.459], [-4.782, 4.597, 7.474], [-4.789, -0.908, 7.47], [-6.385, 1.842, 7.477], [-1.59, -0.93, 7.499], [-1.596, 4.615, 7.458], [-1.59, 2.763, 8.008], [-3.193, 5.505, 8.107], [-6.385, 0.007, 8.099], [-4.783, -2.75, 8.067], [-7.967, 2.765, 8.111], [-4.79, 2.755, 8.085], [-3.19, -0.004, 8.088], [-1.593, 2.764, 9.94], [-4.781, -2.73, 10.018], [-3.2, 5.476, 10.115], [-4.792, 2.733, 10.061], [-6.405, 0.016, 10.083], [-3.178, -0.003, 10.08], [-6.37, -5.504, 10.116], [-1.58, 4.559, 10.668], [-3.168, 1.855, 10.612], [-6.385, -3.638, 10.662], [-1.593, -0.939, 10.698], [-6.373, 1.844, 10.79], [-4.835, 4.578, 10.73], [-4.798, -0.909, 10.735], [-6.082, -2.48, 12.827], [-2.225, 2.622, 13.089], [-2.854, 6.948, 13.322], [-5.681, 4.189, 13.278], [-6.622, 1.785, 13.319], [-4.901, -0.175, 13.356], [-1.13, 4.948, 13.816], [-6.62, -4.547, 14.229], [-2.742, 0.507, 14.746], [-3.527, 4.711, 14.667], [-5.801, -2.116, 15.194], [-1.895, 2.953, 15.703], [-2.574, 7.262, 15.956], [-3.555, -1.67, 16.475], [-4.432, 2.417, 16.216], [-6.39, -4.208, 16.852], [-7.205, -0.201, 16.554], [-2.579, 0.744, 17.314], [-3.28, 4.779, 17.216], [-5.608, 4.168, 17.868], [-5.01, 0.244, 17.971], [-1.591, 3.085, 18.242], [-2.689, 7.044, 18.488], [-4.012, 2.425, 18.929], [-3.588, -1.632, 19.06], [-6.09, -1.91, 20.102], [-6.632, 1.909, 19.495], [-2.08, 0.834, 19.977], [-3.31, 4.808, 19.908], [-4.681, 0.365, 20.492], [-5.91, 4.302, 20.284], [-6.258, -4.072, 21.773], [-6.536, -0.092, 22.128]]}, "structure_relaxed_in_r2scan": {"lattice_angstrom": [[-1.594, 8.284, 0.0], [-6.377, -5.523, 0.0], [-1.735, 0.768, 36.502]], "species": ["Cu", "Cu", "Cu", "Cu", "Sb", "Sb", "Sb", "Sb", "Cu", "Cu", "Cu", "Cu", "N", "N", "N", "N", "N", "N", "N", "Ga", "Ga", "Ga", "Ga", "Ga", "Ga", "Ga", "N", "N", "N", "N", "N", "N", "N", "Ga", "Ga", "Ga", "Ga", "Ga", "Ga", "Ga", "N", "N", "N", "N", "N", "N", "N", "Ga", "Ga", "Ga", "Ga", "Ga", "Ga", "Ga", "N", "N", "N", "N", "N", "N", "N", "Ga", "Ga", "Ga", "Ga", "Ga", "Ga", "Ga", "N", "N", "N", "N", "N", "N", "N", "Ga", "Ga", "Ga", "Ga", "Ga", "Ga", "Ga", "N", "N", "N", "N", "N", "N", "N", "Ga", "Ga", "Ga", "Ga", "Ga", "Ga", "Ga", "N", "N", "N", "N", "N", "N", "N", "Ga", "Ga", "Ga", "Ga", "Ga", "Ga", "Ga", "N", "N", "N", "N", "N", "N", "N", "Ga", "Ga", "Ga", "Ga", "Ga", "Ga", "Ga", "N", "N", "N", "N", "N", "N", "N", "Ga", "Ga", "Ga", "Ga", "Ga", "Ga", "Ga", "Cu", "Sb", "Sb", "Sb", "Cu", "Sb", "Cu", "Cu", "Cu", "Cu", "Cu", "Cu", "Cu", "Sb", "Sb", "Sb", "Sb", "Cu", "Cu", "Cu", "Cu", "Cu", "Cu", "Cu", "Cu", "Sb", "Sb", "Sb", "Sb", "Cu", "Cu", "Cu", "Cu"], "cartesian_positions_angstrom": [[-3.747, 5.176, -14.959], [-4.323, 1.385, -14.588], [-6.428, -3.273, -14.363], [-1.382, 4.57, -14.193], [-1.546, -0.896, -13.804], [-4.408, -3.078, -12.744], [-2.138, 2.605, -12.822], [-6.241, 0.523, -12.812], [-7.429, 2.908, -12.634], [-4.813, 2.767, -12.57], [-3.329, 5.062, -12.59], [-3.5, 0.299, -12.604], [-4.764, -2.779, -10.654], [-7.947, 2.765, -10.698], [-1.628, 2.74, -10.725], [-6.354, 0.028, -10.719], [-3.194, 5.5, -10.675], [-3.199, 0.008, -10.677], [-4.783, 2.766, -10.577], [-1.586, -0.921, -10.154], [-6.395, -3.712, -10.092], [-1.602, 4.611, -10.113], [-4.755, -0.916, -10.075], [-4.739, 4.584, -9.974], [-6.385, 1.886, -9.997], [-3.223, 1.812, -9.996], [-6.382, -3.675, -8.118], [-1.581, 4.597, -8.133], [-1.592, -0.921, -8.134], [-4.788, -0.924, -8.109], [-4.781, 4.605, -8.037], [-6.381, 1.836, -8.053], [-3.183, 1.838, -8.053], [-3.17, 5.535, -7.478], [-3.178, -0.018, -7.474], [-0.018, 0.002, -7.475], [-1.587, 2.767, -7.464], [-6.377, -0.009, -7.462], [-4.792, -2.759, -7.462], [-4.782, 2.757, -7.436], [-4.786, -2.761, -5.503], [-6.377, -0.004, -5.504], [-3.188, -0.007, -5.508], [-4.782, 2.759, -5.486], [-0.004, 0.004, -5.509], [-1.592, 2.764, -5.505], [-3.179, 5.524, -5.511], [-6.377, -3.682, -4.874], [-1.593, 4.602, -4.873], [-4.782, -0.921, -4.874], [-6.382, 1.841, -4.877], [-1.593, -0.921, -4.876], [-3.186, 1.836, -4.877], [-4.779, 4.606, -4.879], [-6.377, -3.682, -2.917], [-1.594, 4.602, -2.917], [-4.783, -0.92, -2.917], [-6.377, 1.841, -2.917], [-1.594, -0.92, -2.917], [-3.188, 1.841, -2.917], [-4.783, 4.602, -2.917], [-4.783, -2.761, -2.277], [-6.377, 0.0, -2.277], [-3.188, 0.0, -2.277], [-4.783, 2.761, -2.277], [0.0, 0.0, -2.277], [-1.594, 2.761, -2.277], [-3.188, 5.522, -2.277], [-4.783, -2.761, -0.32], [-6.377, 0.0, -0.32], [-3.188, 0.0, -0.32], [-4.783, 2.761, -0.32], [0.0, 0.0, -0.32], [-1.594, 2.761, -0.32], [-3.188, 5.522, -0.32], [-6.377, -3.682, 0.32], [-1.594, 4.602, 0.32], [-4.783, -0.92, 0.32], [-6.377, 1.841, 0.32], [-1.594, -0.92, 0.32], [-3.188, 1.841, 0.32], [-4.783, 4.602, 0.32], [-6.377, -3.682, 2.277], [-1.594, 4.602, 2.277], [-4.783, -0.92, 2.277], [-6.377, 1.841, 2.277], [-1.594, -0.92, 2.277], [-3.188, 1.841, 2.277], [-4.783, 4.602, 2.277], [-4.783, -2.761, 2.917], [-6.377, 0.0, 2.917], [-3.188, 0.0, 2.917], [-4.783, 2.761, 2.917], [0.0, 0.0, 2.917], [-1.594, 2.761, 2.917], [-3.188, 5.522, 2.917], [-4.771, -2.752, 4.876], [-6.367, 0.011, 4.871], [-3.174, 0.004, 4.875], [-4.775, 2.769, 4.875], [0.006, 0.004, 4.874], [-1.583, 2.771, 4.874], [-3.18, 5.532, 4.872], [-6.363, -3.678, 5.5], [-1.584, 4.618, 5.501], [-4.774, -0.906, 5.505], [-6.371, 1.85, 5.509], [-1.582, -0.917, 5.52], [-3.178, 1.846, 5.499], [-4.768, 4.611, 5.508], [-6.349, -3.673, 7.453], [-3.163, 1.851, 7.453], [-4.757, 4.617, 7.467], [-4.765, -0.886, 7.461], [-6.365, 1.861, 7.466], [-1.569, -0.917, 7.489], [-1.574, 4.634, 7.454], [-1.563, 2.792, 8.052], [-3.165, 5.523, 8.133], [-6.363, 0.027, 8.113], [-4.76, -2.729, 8.074], [-7.949, 2.78, 8.122], [-4.762, 2.768, 8.081], [-3.16, 0.014, 8.102], [-1.544, 2.815, 9.982], [-4.747, -2.698, 10.017], [-3.169, 5.507, 10.118], [-4.743, 2.757, 10.032], [-6.36, 0.05, 10.074], [-3.136, 0.027, 10.073], [-6.349, -5.486, 10.104], [-1.539, 4.618, 10.781], [-3.123, 1.887, 10.626], [-6.346, -3.625, 10.675], [-1.565, -0.917, 10.757], [-6.333, 1.887, 10.777], [-4.803, 4.596, 10.708], [-4.754, -0.868, 10.725], [-6.101, -2.672, 12.926], [-2.272, 2.402, 13.142], [-2.95, 6.827, 13.382], [-5.713, 3.993, 13.183], [-6.711, 1.647, 13.24], [-4.941, -0.31, 13.348], [-1.224, 4.802, 13.417], [-6.657, -4.716, 14.274], [-2.839, 0.466, 14.829], [-3.536, 4.478, 14.536], [-5.845, -1.981, 15.236], [-1.871, 3.017, 15.735], [-2.645, 7.39, 16.059], [-3.608, -1.564, 16.582], [-4.446, 2.414, 16.259], [-6.357, -4.127, 16.823], [-7.242, -0.087, 16.482], [-2.55, 0.878, 17.384], [-3.308, 4.901, 17.085], [-5.584, 4.196, 17.844], [-5.057, 0.17, 18.046], [-1.7, 3.224, 18.246], [-2.855, 7.156, 18.58], [-4.123, 2.384, 19.001], [-3.665, -1.717, 19.152], [-6.136, -2.047, 20.104], [-6.724, 1.699, 19.481], [-2.176, 0.944, 20.1], [-3.337, 4.808, 19.841], [-4.753, 0.271, 20.581], [-5.857, 3.993, 20.26], [-6.264, -4.253, 21.736], [-6.656, -0.34, 22.128]]}}, {"contact_face": "(001)", "contact_strains_percent": [-2.5, -6.1], "area_angstrom2": 44.0, "formula": "Cu31Ga45N45Sb15", "electron_barrier_eV": 0.77, "hole_barrier_eV": 2.39, "interface_energy_J_per_m2": 1.31, "rough_electron_barrier_at_the_opposite_face_eV": 2.55, "k_mesh": [6, 4, 1], "largest_force_eV_per_angstrom": 0.115, "relaxation_settled": true, "thickest_mixed_layer_angstrom": 0.0, "contact_atoms": 46, "contact_atoms_over_3.6_angstrom_from_the_semiconductors": 36, "structure_from_the_learned_potential": {"lattice_angstrom": [[0.0, 5.523, 0.0], [-7.971, -2.761, 0.0], [3.975, 0.314, 40.208]], "species": ["Sb", "Sb", "Sb", "Cu", "Cu", "Cu", "Cu", "Cu", "Cu", "Cu", "Cu", "N", "N", "N", "N", "N", "Ga", "Ga", "Ga", "Ga", "Ga", "N", "N", "N", "N", "N", "Ga", "Ga", "Ga", "Ga", "Ga", "N", "N", "N", "N", "N", "Ga", "Ga", "Ga", "Ga", "Ga", "N", "N", "N", "N", "N", "Ga", "Ga", "Ga", "Ga", "Ga", "N", "N", "N", "N", "N", "Ga", "Ga", "Ga", "Ga", "Ga", "N", "N", "N", "N", "N", "Ga", "Ga", "Ga", "Ga", "Ga", "N", "N", "N", "N", "N", "Ga", "Ga", "Ga", "Ga", "Ga", "N", "N", "N", "N", "N", "Ga", "Ga", "Ga", "Ga", "Ga", "N", "N", "N", "N", "N", "Ga", "Ga", "Ga", "Ga", "Ga", "Sb", "Sb", "Cu", "Cu", "Sb", "Cu", "Cu", "Cu", "Cu", "Cu", "Cu", "Cu", "Cu", "Cu", "Sb", "Sb", "Sb", "Sb", "Sb", "Sb", "Cu", "Cu", "Cu", "Cu", "Cu", "Cu", "Cu", "Cu", "Cu", "Cu", "Cu", "Cu", "Sb", "Sb", "Sb"], "cartesian_positions_angstrom": [[-7.663, -1.38, -14.4], [-5.077, 1.467, -14.36], [-2.378, 4.186, -14.352], [-5.039, -1.281, -14.226], [-7.689, 1.367, -14.191], [-2.38, 1.421, -14.167], [-6.375, -0.012, -12.56], [-3.603, 0.052, -12.518], [-1.177, 2.801, -12.515], [-3.99, 2.846, -12.492], [-0.762, 0.055, -12.495], [-4.735, 2.766, -10.688], [-0.041, -0.0, -10.685], [-6.374, -0.01, -10.66], [-3.198, -0.002, -10.634], [-1.578, 2.756, -10.632], [-6.372, 1.861, -10.158], [-4.786, -0.934, -10.045], [-7.96, -0.937, -10.043], [-3.169, 1.828, -10.028], [-1.607, 4.589, -10.025], [-6.374, 1.85, -8.142], [-7.966, -0.922, -8.078], [-4.784, -0.921, -8.079], [-3.183, 1.839, -8.067], [-1.596, 4.6, -8.067], [-6.375, 0.017, -7.482], [-4.79, 2.758, -7.475], [-7.959, 2.757, -7.474], [-3.191, -0.003, -7.454], [-1.588, 2.758, -7.454], [-6.375, 0.004, -5.513], [-3.187, -0.001, -5.496], [-4.786, 2.76, -5.508], [0.005, -0.001, -5.508], [-1.593, 2.759, -5.496], [0.005, 1.841, -4.878], [-4.784, -0.92, -4.878], [-6.376, 1.84, -4.874], [-1.59, 4.603, -4.875], [-3.19, 1.842, -4.875], [0.0, 1.841, -2.917], [-4.783, -0.92, -2.917], [-6.377, 1.841, -2.917], [-1.594, 4.602, -2.917], [-3.188, 1.841, -2.917], [-6.377, 0.0, -2.277], [-3.188, 0.0, -2.277], [-4.783, 2.761, -2.277], [0.0, 0.0, -2.277], [-1.594, 2.761, -2.277], [-6.377, 0.0, -0.32], [-3.188, 0.0, -0.32], [-4.783, 2.761, -0.32], [0.0, 0.0, -0.32], [-1.594, 2.761, -0.32], [0.0, 1.841, 0.32], [-4.783, -0.92, 0.32], [-6.377, 1.841, 0.32], [-1.594, 4.602, 0.32], [-3.188, 1.841, 0.32], [0.0, 1.841, 2.277], [-4.783, -0.92, 2.277], [-6.377, 1.841, 2.277], [-1.594, 4.602, 2.277], [-3.188, 1.841, 2.277], [-6.377, 0.0, 2.917], [-3.188, 0.0, 2.917], [-4.783, 2.761, 2.917], [0.0, 0.0, 2.917], [-1.594, 2.761, 2.917], [-6.378, -0.002, 4.885], [-3.191, -0.002, 4.877], [-4.785, 2.762, 4.882], [0.0, 0.0, 4.882], [-1.594, 2.76, 4.877], [-0.004, 1.841, 5.505], [-4.781, -0.92, 5.505], [-6.378, 1.84, 5.502], [-1.596, 4.601, 5.495], [-3.189, 1.84, 5.495], [-1.597, 4.602, 7.456], [-3.191, 1.841, 7.456], [-6.38, 1.834, 7.478], [-0.01, 1.841, 7.483], [-4.778, -0.92, 7.483], [-6.38, -0.009, 8.077], [-4.776, 2.753, 8.077], [-0.012, 5.514, 8.077], [-3.172, 0.012, 8.089], [-1.616, 2.773, 8.089], [-3.158, 0.01, 10.048], [-1.634, 2.771, 10.049], [-0.006, 5.512, 10.053], [-4.786, 2.75, 10.053], [-6.381, -0.021, 10.104], [-4.745, -0.927, 10.613], [-0.047, 1.835, 10.615], [-6.382, 1.846, 10.646], [-1.588, 4.589, 10.802], [-3.205, 1.826, 10.802], [-0.967, 1.691, 13.21], [-3.813, -1.072, 13.207], [-3.632, 1.713, 13.303], [-1.155, 4.476, 13.303], [-6.381, 1.761, 13.343], [-7.722, 0.338, 15.099], [-5.039, 0.338, 15.098], [-5.039, 3.128, 15.12], [-7.721, -2.394, 15.123], [-2.401, 0.336, 15.121], [-2.389, 3.097, 15.122], [-6.381, 1.729, 16.808], [-3.728, -1.034, 16.827], [-1.064, 1.728, 16.827], [-1.068, 4.487, 17.039], [-6.38, -1.022, 17.025], [-3.723, 1.726, 17.039], [-6.38, 1.734, 19.511], [-3.721, -1.03, 19.516], [-1.065, 1.731, 19.516], [-1.064, 4.492, 19.736], [-6.378, -1.027, 19.725], [-3.724, 1.734, 19.735], [-7.705, 0.344, 21.435], [-5.058, 3.115, 21.434], [-2.395, 0.353, 21.429], [-7.704, -2.405, 21.434], [-5.057, 0.35, 21.432], [-2.395, 3.108, 21.436], [-6.38, 1.73, 23.174], [-3.73, -1.03, 23.16], [-1.064, 1.724, 23.184], [-1.066, 4.496, 23.319], [-6.382, -1.028, 23.356], [-3.724, 1.725, 23.33]]}, "structure_relaxed_in_r2scan": {"lattice_angstrom": [[0.0, 5.523, 0.0], [-7.971, -2.761, 0.0], [3.979, 0.306, 40.247]], "species": ["Sb", "Sb", "Sb", "Cu", "Cu", "Cu", "Cu", "Cu", "Cu", "Cu", "Cu", "N", "N", "N", "N", "N", "Ga", "Ga", "Ga", "Ga", "Ga", "N", "N", "N", "N", "N", "Ga", "Ga", "Ga", "Ga", "Ga", "N", "N", "N", "N", "N", "Ga", "Ga", "Ga", "Ga", "Ga", "N", "N", "N", "N", "N", "Ga", "Ga", "Ga", "Ga", "Ga", "N", "N", "N", "N", "N", "Ga", "Ga", "Ga", "Ga", "Ga", "N", "N", "N", "N", "N", "Ga", "Ga", "Ga", "Ga", "Ga", "N", "N", "N", "N", "N", "Ga", "Ga", "Ga", "Ga", "Ga", "N", "N", "N", "N", "N", "Ga", "Ga", "Ga", "Ga", "Ga", "N", "N", "N", "N", "N", "Ga", "Ga", "Ga", "Ga", "Ga", "Sb", "Sb", "Cu", "Cu", "Sb", "Cu", "Cu", "Cu", "Cu", "Cu", "Cu", "Cu", "Cu", "Cu", "Sb", "Sb", "Sb", "Sb", "Sb", "Sb", "Cu", "Cu", "Cu", "Cu", "Cu", "Cu", "Cu", "Cu", "Cu", "Cu", "Cu", "Cu", "Sb", "Sb", "Sb"], "cartesian_positions_angstrom": [[-7.652, -1.371, -14.375], [-5.088, 1.444, -14.344], [-2.384, 4.187, -14.339], [-5.027, -1.303, -14.231], [-7.709, 1.372, -14.191], [-2.381, 1.419, -14.165], [-6.368, -0.005, -12.551], [-3.632, 0.049, -12.508], [-1.153, 2.803, -12.507], [-3.954, 2.836, -12.474], [-0.814, 0.064, -12.477], [-4.742, 2.77, -10.696], [-0.042, -0.005, -10.696], [-6.379, -0.011, -10.662], [-3.194, 0.0, -10.637], [-1.588, 2.752, -10.638], [-6.376, 1.861, -10.16], [-4.789, -0.932, -10.049], [-7.965, -0.94, -10.048], [-3.178, 1.827, -10.024], [-1.608, 4.584, -10.025], [-6.377, 1.85, -8.143], [-7.969, -0.922, -8.081], [-4.785, -0.92, -8.081], [-3.187, 1.839, -8.066], [-1.598, 4.598, -8.067], [-6.377, 0.016, -7.484], [-4.794, 2.759, -7.474], [-7.961, 2.757, -7.475], [-3.192, -0.004, -7.454], [-1.591, 2.756, -7.454], [-6.377, 0.006, -5.511], [-3.189, -0.001, -5.493], [-4.786, 2.76, -5.505], [0.003, -0.002, -5.506], [-1.593, 2.76, -5.493], [0.004, 1.84, -4.882], [-4.787, -0.921, -4.882], [-6.377, 1.841, -4.878], [-1.592, 4.603, -4.879], [-3.191, 1.842, -4.879], [0.0, 1.841, -2.917], [-4.783, -0.92, -2.917], [-6.377, 1.841, -2.917], [-1.594, 4.602, -2.917], [-3.188, 1.841, -2.917], [-6.377, 0.0, -2.277], [-3.188, 0.0, -2.277], [-4.783, 2.761, -2.277], [0.0, 0.0, -2.277], [-1.594, 2.761, -2.277], [-6.377, 0.0, -0.32], [-3.188, 0.0, -0.32], [-4.783, 2.761, -0.32], [0.0, 0.0, -0.32], [-1.594, 2.761, -0.32], [0.0, 1.841, 0.32], [-4.783, -0.92, 0.32], [-6.377, 1.841, 0.32], [-1.594, 4.602, 0.32], [-3.188, 1.841, 0.32], [0.0, 1.841, 2.277], [-4.783, -0.92, 2.277], [-6.377, 1.841, 2.277], [-1.594, 4.602, 2.277], [-3.188, 1.841, 2.277], [-6.377, 0.0, 2.917], [-3.188, 0.0, 2.917], [-4.783, 2.761, 2.917], [0.0, 0.0, 2.917], [-1.594, 2.761, 2.917], [-6.378, -0.003, 4.88], [-3.191, -0.003, 4.873], [-4.785, 2.761, 4.878], [0.001, -0.0, 4.878], [-1.593, 2.758, 4.874], [-0.003, 1.84, 5.508], [-4.782, -0.921, 5.508], [-6.378, 1.837, 5.504], [-1.596, 4.599, 5.496], [-3.189, 1.838, 5.496], [-1.596, 4.599, 7.446], [-3.19, 1.837, 7.445], [-6.379, 1.829, 7.468], [-0.008, 1.84, 7.474], [-4.778, -0.921, 7.474], [-6.379, -0.013, 8.09], [-4.775, 2.749, 8.081], [-0.012, 5.51, 8.082], [-3.169, 0.008, 8.1], [-1.617, 2.769, 8.099], [-3.154, 0.003, 10.042], [-1.633, 2.764, 10.041], [-0.004, 5.508, 10.037], [-4.783, 2.748, 10.036], [-6.379, -0.022, 10.098], [-4.737, -0.933, 10.624], [-0.05, 1.827, 10.624], [-6.379, 1.851, 10.644], [-1.58, 4.58, 10.822], [-3.206, 1.821, 10.822], [-0.959, 1.715, 13.207], [-3.824, -1.076, 13.202], [-3.599, 1.711, 13.296], [-1.184, 4.493, 13.296], [-6.378, 1.772, 13.322], [-7.724, 0.357, 15.098], [-5.039, 0.342, 15.072], [-5.024, 3.114, 15.119], [-7.723, -2.397, 15.101], [-2.4, 0.344, 15.14], [-2.382, 3.105, 15.129], [-6.377, 1.74, 16.816], [-3.741, -1.036, 16.858], [-1.042, 1.74, 16.858], [-1.074, 4.501, 17.015], [-6.376, -1.013, 16.989], [-3.71, 1.717, 17.011], [-6.38, 1.735, 19.529], [-3.722, -1.036, 19.541], [-1.066, 1.729, 19.538], [-1.061, 4.483, 19.746], [-6.38, -1.024, 19.72], [-3.727, 1.732, 19.74], [-7.701, 0.341, 21.461], [-5.057, 3.119, 21.46], [-2.394, 0.352, 21.453], [-7.702, -2.405, 21.449], [-5.056, 0.349, 21.446], [-2.395, 3.105, 21.444], [-6.377, 1.733, 23.218], [-3.731, -1.016, 23.204], [-1.061, 1.718, 23.222], [-1.068, 4.493, 23.346], [-6.38, -1.028, 23.387], [-3.72, 1.728, 23.36]]}}], "run_times": ["structure search with the learned potential PET-MAD, 3 runs (100 to 171 atoms): 760 to 984 s each on 16 vCPUs (AMD EPYC).", "r²SCAN relaxation in our DFT code, 3 runs (100 to 171 atoms): 94 to 469 s each on 16 vCPUs (AMD EPYC).", "r²SCAN single point in our DFT code (100 atoms): 491 s on 16 vCPUs (AMD EPYC).", "r²SCAN single point in our DFT code, 2 runs (136 to 171 atoms): 569 to 628 s each on 16 vCPUs (AMD EPYC)."]}